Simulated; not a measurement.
{"formula": "GaAlAs2", "space_group": "P-4m2", "property": "Seebeck coefficient against doping and temperature", "of": {"carriers": "holes"}, "method": {"name": "Boltzmann equation at a constant relaxation time, on HSE06's bands with spin–orbit coupling, as our own script fitted them to its levels and r²SCAN's", "program": "The DFT code and BoltzTraP2 26.3.1"}, "notes": ["BoltzTraP2 interpolated the bands from 364 k-points that symmetry leaves distinct, and misses further points near the edges by about 1 meV.", "Each mass is that of one parabolic band with as many holes and the same conductivity or Seebeck coefficient.", "The values without an axis are for grains of all orientations side by side.", "While one sign of carrier conducts, the coefficient depends on how the relaxation time changes with energy, and not on its length. The second set of values has scattering in proportion to the density of states, which in doped crystals missed measurements by more, nearly always falling short, and sometimes had the wrong sign.", "Doping only moves the Fermi level in the static crystal's bands, which is crude at 10²¹ per cm³. Phonon drag and polarons are left out, and whether the crystal can be so doped or so heated isn't calculated.", "The remaining notes are on the crystal's structure and ground state.", "The gap in r²SCAN is typically 20 to 30% too narrow, by our tests."], "caution": "Some of these results are doubtful; see the notes after them.", "values": {"net_doping_per_cm3": [1e+18, 1e+19, 1e+20, 1e+21], "seebeck_coefficient_microvolt_per_K": {"300 K": [464, 272, 115, 42], "600 K": [577, 381, 201, 81], "900 K": [649, 451, 263, 116]}, "seebeck_coefficient_with_scattering_by_density_of_states_microvolt_per_K": {"300 K": [380, 198, 63, 21], "600 K": [494, 299, 128, 41], "900 K": [561, 365, 182, 63]}, "seebeck_coefficient_by_axis_microvolt_per_K": {"a": {"300 K": [463, 271, 115, 42], "600 K": [577, 380, 200, 81], "900 K": [648, 450, 262, 115]}, "c": {"300 K": [467, 273, 115, 42], "600 K": [579, 383, 202, 82], "900 K": [650, 453, 264, 116]}}, "conductivity_over_relaxation_time_1e18_per_ohm_m_s": {"300 K": [0.057, 0.57, 5.4, 48], "600 K": [0.054, 0.54, 5.2, 48], "900 K": [0.051, 0.51, 5.1, 48]}, "conductivity_over_relaxation_time_by_axis_1e18_per_ohm_m_s": {"a": {"300 K": [0.058, 0.58, 5.5, 48], "600 K": [0.054, 0.54, 5.2, 48], "900 K": [0.052, 0.52, 5.1, 48]}, "c": {"300 K": [0.055, 0.55, 5.3, 49], "600 K": [0.053, 0.52, 5.1, 48], "900 K": [0.051, 0.51, 5.0, 48]}}, "undoped_seebeck_coefficient_microvolt_per_K": {"900 K": -454}, "undoped_seebeck_coefficient_with_scattering_by_density_of_states_microvolt_per_K": {"900 K": -806}, "undoped_seebeck_coefficient_by_axis_microvolt_per_K": {"a": {"900 K": -482}, "c": {"900 K": -392}}, "undoped_conductivity_over_relaxation_time_1e18_per_ohm_m_s": {"900 K": 0.00015}, "undoped_conductivity_over_relaxation_time_by_axis_1e18_per_ohm_m_s": {"a": {"900 K": 0.00015}, "c": {"900 K": 0.00013}}, "undoped_carriers_of_each_sign_per_cm3": {"900 K": 850000000000000.0}, "fermi_level_below_the_valence_band_top_eV": {"300 K": [-0.06, 0.0, 0.1, 0.34], "600 K": [-0.2, -0.08, 0.07, 0.33], "900 K": [-0.36, -0.18, 0.02, 0.31]}, "conductivity_mass_in_electron_masses": {"300 K": [0.49, 0.5, 0.52, 0.58], "600 K": [0.52, 0.53, 0.54, 0.59], "900 K": [0.55, 0.55, 0.56, 0.59]}, "seebeck_mass_in_electron_masses": {"300 K": [0.8, 0.81, 0.92, 1.4], "600 K": [0.96, 0.97, 1.0, 1.4], "900 K": [1.1, 1.1, 1.2, 1.4]}, "highest_power_factor_over_relaxation_time_1e10_W_per_m_K2_s": {"300 K": 8.6, "600 K": 32, "900 K": 64}, "doping_at_that_power_factor_per_cm3": {"300 K": 1e+21, "600 K": 1e+21, "900 K": 1e+21}, "seebeck_coefficient_at_that_power_factor_microvolt_per_K": {"300 K": 42, "600 K": 81, "900 K": 116}, "with_a_coefficient_of_at_least_100_microvolt_per_K": {"highest_power_factor_over_relaxation_time_1e10_W_per_m_K2_s": {"300 K": 7.3, "600 K": 30}, "doping_at_that_power_factor_per_cm3": {"300 K": 1e+20, "600 K": 6e+20}, "seebeck_coefficient_at_that_power_factor_microvolt_per_K": {"300 K": 101, "600 K": 101}}, "gap_of_these_bands_eV": 1.73}, "structure": {"cell": {"a": 4.013, "c": 5.668}, "sites": [["Ga", "1a", 0, 0, 0], ["Al", "1c", 0.5, 0.5, 0.5], ["As", "2g", 0, 0.5, 0.2507]], "relaxed_in": "r²SCAN", "starting_structure": "an ordered model of a disordered alloy, made by putting other elements into a structure from the Materials Project or the Crystallography Open Database and relaxing it with the learned potential PET-OMat"}, "ground_state": {"method": "r²SCAN", "program": "dft", "energy_above_hull_meV_per_atom": 4, "magnetic_order": "none"}, "notes_on_the_results": {"notes": ["The bands are r²SCAN's, corrected by a fit to HSE06's own levels at 64 k-points. Near the edges the fit misses a point that is left out of it by about 5 meV, on average.", "The bands have a gap of 1.73 eV, against a gap of 1.37 eV in r²SCAN with spin–orbit coupling.", "Within 0.3 eV of their top, the valence bands have maxima at Γ (one valley) and at Γ (one valley, 0.02 eV lower).", "The undoped values hang on the gap, and the coefficient above all on the assumption that electrons and holes have the same relaxation time. At 900 K they hold only for a perfect crystal, since a real one's defects can outnumber so few carriers. At 900 K the coefficient can be tens of μV/K off, since the sums count no state over 18 kT from the Fermi level. At 300 and 600 K the gap is too wide for the sums to give them.", "The highest power factor is sought among the dopings of 10¹⁷ to 10²¹ per cm³ that give the coefficient the carriers' own sign, and leave the Fermi level within 0.5 eV of the gap. At 300, 600 and 900 K it is still rising at one of those limits. At 300 and 600 K its coefficient is under 100 μV/K in size, so the carriers' own conduction of heat would leave a poor thermoelectric."], "on_the_method": {"known_error": "In our only tests with gaps over 1 eV in r²SCAN, on three oxides and TiCoSb, whose gaps reach 2.2 eV, it fell short of all 14 measured coefficients, typically by a third."}}, "run_times": {"this_property": ["r²SCAN+SOC single point with band energies, 6 runs (4 atoms, 96 k-points): from 9 s (bands at 10 k-points) to 18 s (bands at 60 k-points) on 4 vCPUs, summing to 76 s.", "r²SCAN+SOC single point with band energies, 2 runs (4 atoms, 96 k-points): 7 s (bands at 137 k-points) and 15 s (bands at 148 k-points) on 16 vCPUs (AMD EPYC).", "Gaussian-process model of a hybrid's correction to the bands, 3 runs: 1 to 2 s each on 4 vCPUs (AMD EPYC), summing to 5 s.", "HSE06+SOC single point with band energies, 2 runs (4 atoms, 72 k-points, light settings): 45 s (bands at 20 k-points) and 61 s (bands at 28 k-points) on 16 vCPUs (AMD EPYC).", "BoltzTraP2, band interpolation and Boltzmann transport (4 atoms, 12 bands, 364 irreducible k-points): 19 s on 4 vCPUs (AMD EPYC).", "BoltzTraP2, band interpolation and search for valleys (4 atoms, 12 bands, 364 irreducible k-points): 22 s on 4 vCPUs (AMD EPYC).", "Together these used 42 vCPU-minutes."]}}